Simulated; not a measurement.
{"formula": "TiSi2O6", "space_group": "C2/c", "property": "Seebeck coefficient against doping and temperature", "of": {"carriers": "electrons"}, "method": {"name": "Boltzmann equation at a constant relaxation time, on HSE06's bands with spin–orbit coupling, as our own script fitted them to its levels and r²SCAN's", "program": "The DFT code and BoltzTraP2 26.3.1"}, "notes": ["BoltzTraP2 interpolated the bands from 118 k-points that symmetry leaves distinct, and misses further points near the edges by about 4 meV.", "Each mass is that of one parabolic band with as many electrons and the same conductivity or Seebeck coefficient.", "The values without an axis are for grains of all orientations side by side. In so low a symmetry the axes are the conductivity's principal ones, which are found anew at each doping and temperature.", "While one sign of carrier conducts, the coefficient depends on how the relaxation time changes with energy, and not on its length. The second set of values has scattering in proportion to the density of states, which in doped crystals missed measurements by more, nearly always falling short, and sometimes had the wrong sign.", "Doping only moves the Fermi level in the static crystal's bands, which is crude at 10²¹ per cm³. Phonon drag and polarons are left out, and whether the crystal can be so doped or so heated isn't calculated.", "The remaining notes are on the crystal's structure and ground state.", "In a wide-gap oxide of Ti, V, Nb, Ta, Mo or W, the gap in r²SCAN is typically 0 to 15% below the measured edge of absorption, by our tests."], "caution": "Some of these results are doubtful; see the notes after them.", "values": {"net_doping_per_cm3": [1e+18, 1e+19, 1e+20, 1e+21], "seebeck_coefficient_microvolt_per_K": {"300 K": [-779, -580, -382, -180], "600 K": [-826, -628, -429, -230], "900 K": [-863, -665, -466, -268]}, "seebeck_coefficient_with_scattering_by_density_of_states_microvolt_per_K": {"300 K": [-766, -568, -370, -170], "600 K": [-810, -611, -413, -212], "900 K": [-847, -648, -450, -252]}, "seebeck_coefficient_by_axis_microvolt_per_K": {"best conducting": {"300 K": [-770, -572, -373, -171], "600 K": [-818, -620, -421, -222], "900 K": [-856, -658, -459, -261]}, "second": {"300 K": [-790, -592, -393, -190], "600 K": [-830, -632, -433, -233], "900 K": [-863, -665, -466, -268]}, "third": {"300 K": [-783, -584, -386, -186], "600 K": [-851, -653, -455, -258], "900 K": [-897, -699, -501, -304]}}, "conductivity_over_relaxation_time_1e18_per_ohm_m_s": {"300 K": [0.0026, 0.026, 0.26, 2.4], "600 K": [0.0016, 0.016, 0.16, 1.5], "900 K": [0.0011, 0.011, 0.11, 1.0]}, "conductivity_over_relaxation_time_by_axis_1e18_per_ohm_m_s": {"best conducting": {"300 K": [0.0042, 0.042, 0.42, 3.8], "600 K": [0.0024, 0.024, 0.24, 2.2], "900 K": [0.0016, 0.016, 0.16, 1.5]}, "second": {"300 K": [0.003, 0.03, 0.3, 2.9], "600 K": [0.002, 0.02, 0.2, 1.8], "900 K": [0.0014, 0.014, 0.13, 1.3]}, "third": {"300 K": [0.00061, 0.0061, 0.061, 0.57], "600 K": [0.00042, 0.0042, 0.042, 0.4], "900 K": [0.00033, 0.0033, 0.033, 0.32]}}, "fermi_level_above_the_conduction_band_bottom_eV": {"300 K": [-0.19, -0.13, -0.07, 0.0], "600 K": [-0.42, -0.3, -0.18, -0.06], "900 K": [-0.67, -0.49, -0.31, -0.13]}, "conductivity_mass_in_electron_masses": {"300 K": [11, 11, 11, 12], "600 K": [18, 18, 18, 19], "900 K": [26, 26, 26, 27]}, "seebeck_mass_in_electron_masses": {"300 K": [9.1, 9.1, 9.0, 8.0], "600 K": [6.6, 6.6, 6.5, 6.2], "900 K": [5.8, 5.8, 5.8, 5.7]}, "highest_power_factor_over_relaxation_time_1e10_W_per_m_K2_s": {"300 K": 7.9, "600 K": 7.9, "900 K": 7.4}, "doping_at_that_power_factor_per_cm3": {"300 K": 9e+20, "600 K": 1e+21, "900 K": 1e+21}, "seebeck_coefficient_at_that_power_factor_microvolt_per_K": {"300 K": -193, "600 K": -230, "900 K": -268}, "gap_of_these_bands_eV": 5.22}, "structure": {"cell": {"a": 9.615, "b": 8.729, "c": 5.312, "beta": 109.93}, "sites": [["Ti", "4e", 0, 0.1083, 0.25], ["Si", "8f", 0.2017, 0.4164, 0.2499], ["O", "8f", 0.1166, 0.0697, 0.6332], ["O", "8f", 0.1397, 0.2422, 0.2226], ["O", "8f", 0.1419, 0.4931, 0.9574]], "relaxed_in": "r²SCAN", "starting_structure": "a calculated one from the Materials Project"}, "ground_state": {"method": "r²SCAN", "program": "dft", "energy_above_hull_meV_per_atom": 24, "magnetic_order": "none"}, "notes_on_the_results": {"notes": ["The electrons are so heavy that they may hop rather than move in bands, which the calculation assumes.", "The bands are r²SCAN's, corrected by a fit to HSE06's own levels at 40 k-points. Near the edges the fit misses a point that is left out of it by about 4 meV, on average.", "The bands have a gap of 5.22 eV, against a gap of 3.88 eV in r²SCAN with spin–orbit coupling.", "Within 0.3 eV of their bottom, the conduction bands have minima at the zone-boundary point k = (0.5, 0.5, 0) (one valley), at the zone-boundary point k = (0.5, 0.5, 0) (one valley, 0.14 eV higher), at the zone-boundary point k = (1, 0, −0.5) (one valley, 0.14 eV higher), at the zone-boundary point k = (0.5, 0.5, −0.5) (one valley, 0.18 eV higher) and further off at other points. Here k is in the reciprocal axes of the conventional cell. Valleys with a barrier of under 15 meV between them count as one.", "The highest power factor is sought among the dopings of 10¹⁷ to 10²¹ per cm³ that give the coefficient the carriers' own sign, and leave the Fermi level within 0.5 eV of the gap. At 600 and 900 K it is still rising at one of those limits."], "on_the_method": {"known_error": "In our only tests with gaps over 1 eV in r²SCAN, on three oxides and TiCoSb, whose gaps reach 2.2 eV, it fell short of all 14 measured coefficients, typically by a third."}}, "run_times": {"this_property": ["r²SCAN+SOC single point with band energies, 4 runs (18 atoms, 48 k-points): from 11 s (bands at 8 k-points) to 29 s (bands at 104 k-points) on 16 vCPUs (AMD EPYC), summing to 72 s.", "Gaussian-process model of a hybrid's correction to the bands, 3 runs: 1 to 2 s each on 4 vCPUs (AMD EPYC), summing to 4 s.", "HSE06+SOC single point with band energies, 2 runs (18 atoms, 18 k-points, light settings): 1.8 min (bands at 14 k-points) and 2.3 min (bands at 18 k-points) on 16 vCPUs (AMD EPYC).", "BoltzTraP2, band interpolation and Boltzmann transport (18 atoms, 16 bands, 118 irreducible k-points): 5 s on 4 vCPUs (AMD EPYC).", "BoltzTraP2, band interpolation and search for valleys (18 atoms, 16 bands, 118 irreducible k-points): 2 s on 4 vCPUs (AMD EPYC).", "Together these used 84 vCPU-minutes."]}}